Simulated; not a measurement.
{"fragment": "CH3C(CH3)NCCH3", "formula": "C5H9N", "face": "NiAl(100)", "about": "Part of a network of reactions for the thermal atomic layer deposition of NiAl on itself. The slab was cut from the crystal at rev-vdW-DF2's lattice (a = 2.881 Å), and is 8.6 Å thick, with its lowest 57% of atoms held and Al outermost. In rev-vdW-DF2 its surface energy is 26% above that of the lowest face that was tried, (110), at chemical potentials midway between those of the film's equilibria with its two neighbouring solids. In rev-vdW-DF2's tests of this slab with Cl, CO and an adatom, a finer k-mesh than the energies' moved an energy of adsorption by up to 0.02 eV (1.4%), a wider cell (where the site was the same) by 0.007 eV (0.4%), and more held layers by 0.03 eV (1.9%), where the percentages are of those energies' mean size.", "method": "Plane-wave PAW DFT. rev-vdW-DF2 made the structures and vibrations, from starts that learned potentials proposed, and r²SCAN+rVV10, optB88-vdW and RPBE are single points on those structures. optB88-vdW is close kin to rev-vdW-DF2, so their agreement shows little, and RPBE has no dispersion, so it binds large fragments too weakly. A star marks what is adsorbed. Each fragment is alone in its cell on a clean face, where a film that grows is crowded and rough. Energies are electronic, with no zero-point energy unless they say so. The slab is Al48Ni36, with its lowest 48 atoms held, in a cell of 1.00 nm² by 27.5 Å, with a dipole correction. Its k-mesh is 2×2 shifted for structures and 3×3 shifted for energies, which are extrapolated from a Gaussian smearing of 0.2 eV. Each energy had a search for lower electronic states. rev-vdW-DF2's also tested for a magnet, and the other methods have spin only where it found one. Free molecules and solids were relaxed in rev-vdW-DF2 too, in cells and meshes of their own, and each method has one cutoff for them and the slab. Atoms count as bonded within 1.22 times the sum of their covalent radii plus 0.1 Å, and hollows of different stacking aren't told apart. Wavenumbers are with the slab held still, so by the reduced mass the stretch of a bond to one of its atoms is too low, by up to about half where that atom is much the lighter.", "search": "The learned potential PET-MAD relaxed 112 starts, which were made by docking it at random sites. It then tried 96 changes to the lowest. Another learned potential relaxed 144 more starts. DFT relaxed 4 of the proposed structures.", "known_errors": ["Against 9 binding energies of H, O and small molecules on Ru, Rh and Ir, derived from measurements, the mean absolute error was 0.33 eV (29% of the mean size) in rev-vdW-DF2, 0.49 (43%) in r²SCAN+rVV10, 0.33 (29%) in optB88-vdW and 0.29 (25%) in RPBE. In rev-vdW-DF2, all of them were too strong. RPBE's error is mostly that of NH₃ and two alkanes, which it binds too weakly or not at all. In rev-vdW-DF2, 7 differences between them of over 0.2 eV (0.61 on average) were 25% off, and 100% had the right sign. So rev-vdW-DF2 missed our pass mark (0.2 eV and 25%, with differences under 50% off and 85% right in sign). Trends between faces are barely tested. No measured case had a halogen, a precursor or a large ligand, or was on Mo or a compound.", "A random 75 early fragments were searched again, about three times as hard and from another seed. In rev-vdW-DF2 that found a state over 0.1 eV lower (3% of a mean formation energy) in 6 of them, by at most 0.8 eV. The larger ones among them had had about 50 to 65 starts on PET-MAD, where later ones have 112."], "first_starts_that_became_something_else_on_PET-MAD": {"cyclo[C(CH3)2C(CH3)N]*": 1, "CH3C(CH3)N* + CH3C*": 1}, "formation_energy_eV": {"reaction": "5 CH4(g) + NH3(g) → CH3C(CH3)NCCH3* + 7 H2(g)", "rev-vdW-DF2": 3.34, "r²SCAN+rVV10": 4.02, "optB88-vdW": 3.17, "RPBE": 5.34, "range": "2.17 eV, 55% of their mean size (0.85 eV without RPBE)", "signs": "agree"}, "in_rev-vdW-DF2": {"bonded": "C to 2 Al; N to 2 Al; C to 1 Al", "bonds_to_the_slab_Å": {"C5–Al(s)": [2.03, 2.13], "N6–Al(s)": [1.94, 2.46], "C7–Al(s)": [2.1]}, "own_bonds_Å": {"C1–C5": 1.52, "C5–N6": 1.45, "N6–C7": 1.47, "C7–C8": 1.52, "C7–C12": 1.52}, "bader_charge_e": -2.35, "bader_charges_e": {"C1": 0.02, "C5": -0.8, "N6": -1.32, "C7": -0.18, "C8": 0.02, "C12": 0.02}, "work_function_eV": {"clean": 4.22, "with_it": 4.0}, "largest_move_of_a_slab_atom_Å": 0.22, "poses_and_their_eV_above_it_on_the_structures_mesh": [["C to 2 Al; N to 2 Al; C to 1 Al", 0.0], ["C to 1 Al (×2); N to 1 Al", 0.04], ["C to 2 Al; N to 1 Al", 0.09]], "structure_Å": "C1 0.00 0.00 2.86; H2 0.32 0.80 3.55; H3 0.87 -0.66 2.70; H4 -0.78 -0.59 3.38; C5 -0.52 0.49 1.51; N6 -1.78 1.22 1.54; C7 -1.84 2.56 2.11; C8 -3.17 2.81 2.80; H9 -4.03 2.45 2.21; H10 -3.19 2.26 3.77; H11 -3.33 3.88 3.01; C12 -0.70 3.03 3.01; H13 0.29 2.83 2.59; H14 -0.76 2.57 4.01; H15 -0.79 4.12 3.14; Al(s) 0.78 1.43 0.12; Al(s) -0.64 -0.86 0.00; Al(s) -2.98 0.77 0.08; Al(s) -1.60 3.22 0.13"}, "run_times": ["a search for a fragment's poses with the learned potential PET-MAD (99 atoms): 556 s on 16 vCPUs (AMD EPYC).", "relaxations with a learned potential, and not DFT (99 atoms): 28 s on one shared H100.", "rev-vdW-DF2 relaxation of a slab, 5 runs (84 to 99 atoms): 53 to 205 s each on 16 vCPUs (AMD EPYC, Intel Xeon).", "rev-vdW-DF2 single point on a slab, with a search for lower electronic states, 4 runs (84 to 99 atoms): 37 to 526 s each on 16 vCPUs (AMD EPYC, Intel Xeon).", "r²SCAN+rVV10 single point on a slab, with a search for lower electronic states, 2 runs (84 to 99 atoms): 130 to 403 s each on 16 vCPUs (AMD EPYC, Intel Xeon).", "optB88-vdW single point on a slab, with a search for lower electronic states, 2 runs (84 to 99 atoms): 64 to 73 s each on 16 vCPUs (Intel Xeon).", "RPBE single point on a slab, with a search for lower electronic states, 2 runs (84 to 99 atoms): 44 to 46 s each on 16 vCPUs (AMD EPYC, Intel Xeon).", "rev-vdW-DF2 force constants of an adsorbate by finite differences in the DFT code, 3 runs (99 atoms): 428 to 1,992 s each on 16 vCPUs (AMD EPYC, Intel Xeon)."]}